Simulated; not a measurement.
{"formula": "SrSn2Se3", "space_group": "P-3m1", "property": "effective masses", "method": {"name": "r²SCAN+rVV10 without spin–orbit coupling or phonons, as the bare bands' conductivity masses, averaged over each edge's carriers at 300 K", "program": "The DFT code and BoltzTraP2 26.3.1", "known_error": "In our tests against HSE06 with spin–orbit coupling, r²SCAN's mean masses were 8% off for the electrons of 12 semiconductors and 13% off for the holes of nine, which were mostly too light."}, "notes": ["A carrier's mass is the harmonic mean over directions.", "The distance to the next band is the least at one k-point, among the states within 0.1 eV of the edge.", "Spin–orbit coupling on its heavy atoms can change the masses markedly."], "caution": "The crystal's structure or ground state is in some doubt; see the notes after the results.", "values": {"electron_mass_mₑ": 0.23, "electron_masses_by_direction_mₑ": {"in the ab plane": 0.19, "along c": 0.42}, "electron_density_of_states_mass_mₑ": 0.22, "effective_density_of_conduction_states_at_300_K_per_cm3": 2.6e+18, "conduction_bottom_at": "Γ", "distance_to_the_next_conduction_band_eV": 1.05, "hole_mass_mₑ": 0.24, "hole_masses_by_direction_mₑ": {"in the ab plane": 0.22, "along c": 0.31}, "hole_density_of_states_mass_mₑ": 0.22, "effective_density_of_valence_states_at_300_K_per_cm3": 2.6e+18, "valence_top_at": "Γ", "distance_to_the_next_valence_band_eV": 1.59}, "structure": {"cell": {"a": 4.311, "c": 10.581}, "sites": [["Sr", "1a", 0, 0, 0], ["Sn", "2d", "1/3", "2/3", 0.3386], ["Se", "1b", 0, 0, 0.5], ["Se", "2d", "1/3", "2/3", 0.8269]], "relaxed_in": "r²SCAN+rVV10", "starting_structure": "a calculated one from the Open Quantum Materials Database"}, "ground_state": {"method": "r²SCAN+rVV10", "program": "dft", "energy_above_hull_meV_per_atom": 71, "magnetic_order": "none"}, "notes_on_the_results": {"notes": ["The remaining notes are on the crystal's structure and ground state.", "Another structure of this formula, one from Alexandria in space group Immm, lies 15 meV per atom below the crystal.", "At its size, the gap in r²SCAN+rVV10 is typically 20 to 40% too narrow, by our tests, and can be under half the real one."]}, "run_times": {"this_property": ["r²SCAN+rVV10 single point with band energies, 4 runs (6 atoms, 144 k-points): from 13 s (bands at 55 k-points) to 21 s (bands at 109 k-points) on 4 vCPUs (Intel Xeon), summing to 63 s.", "r²SCAN+rVV10 single point with band energies, 2 runs (6 atoms, 144 k-points, bands at 320 k-points): 5 to 9 s each on 16 vCPUs.", "BoltzTraP2, band interpolation and Boltzmann transport (6 atoms, 2 bands, 252 irreducible k-points): 16 s on 4 vCPUs (AMD EPYC).", "Together these used 9.0 vCPU-minutes."]}}